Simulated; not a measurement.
{"formula": "C10H10CaO8S2", "space_group": "P-1", "property": "relaxed structure and formation energy", "method": {"name": "r²SCAN+rVV10", "program": "dft", "known_error": "On molecular and organic crystals with hydrogen in our tests, none with a Hubbard U, it put 14 formation energies 0.1 eV per atom below their measured enthalpies, and made volumes 5% too small, on average. Its competing phases and elements may have used any of our builds. Put on one zero, their energies agreed within 0.13 meV per atom in nine of ten, but about one magnetic run in fifty ended in another state."}, "notes": ["The hull is built from a list of measured and predicted phases of these elements, in the same method. Most of those were relaxed by a learned potential and then loosely by DFT, which in a few left the potential's cell as it was.", "The formation energy leaves out zero-point energy, which matters with so much hydrogen.", "An organic compound can lie far above the hull and still keep, since its bonds change only over high barriers.", "The groups are judged by their atoms' distances, and leave out bonds to metals.", "A label such as H1 counts that element's sites, in the structure's order.", "The formation energy is relative to fcc Ca, H₂ molecules, graphite, O₂ molecules and orthorhombic S₈.", "Our list of phases has no other structure of this formula, so none was compared.", "The gap in r²SCAN+rVV10 is typically 20 to 30% too narrow, by our tests."], "values": {"formation_energy_eV_per_atom": -0.754, "energy_above_hull_meV_per_atom": 166, "cohesive_energy_eV_per_atom": 5.0, "band_gap_eV": 3.05, "gap_is_direct": true, "least_direct_gap_eV": 3.05, "density_g_per_cm3": 1.8, "volume_Å3_per_atom": 10.77, "magnetic_order": "none", "covalent_groups_of_non_metals_per_formula_unit": {"H2O": 2, "C10H6O6S2": 1}, "dimensions_of_bonding": 2, "is_polar": false, "nearest_neighbours_Å": {"H–O": 0.97, "H–C": 1.08, "C–C": 1.37, "O–S": 1.45, "Ca–O": 2.3}, "neighbours": {"Ca": "6 O at 2.30 to 2.36 Å [CaO₆ octahedron, angles 82 to 96°]", "H1, H6 and H10": "1 O at 0.97 to 0.98 Å, facing 1 O at 1.78 to 1.80 Å (O–H···O 167 to 176°)", "H2, H4, H5, H7, H8 and H9": "1 C at 1.08 Å", "H3": "1 O at 0.98 Å, facing 1 O at 1.75 Å (O–H···O 175°)", "C1 and C8": "2 C at 1.37 to 1.43 Å (122° apart) and 1 S at 1.77 Å", "C2 and C10": "3 C at 1.41 to 1.43 Å", "C3, C4, C5, C6, C7 and C9": "1 H at 1.08 Å and 2 C at 1.37 to 1.42 Å (C–C–C 120 to 121°)", "O1, O3, O6 and O8": "1 S at 1.46 to 1.48 Å and 1 Ca at 2.30 to 2.36 Å", "O2 and O7": "2 H at 0.97 to 0.98 Å (106 to 107° apart) and 1 Ca at 2.30 to 2.32 Å", "O4 and O5": "1 S at 1.45 to 1.47 Å", "S1 and S2": "3 O at 1.45 to 1.48 Å and 1 C at 1.77 Å"}, "lowest_mixture_of_other_formulas": [{"formula": "CaCO3·6H2O", "space_group": "C2/c", "share_of_atoms": 0.618, "formation_energy_eV_per_atom": -1.38, "structure_is_from": "the Materials Project"}, {"formula": "C", "share_of_atoms": 0.29}, {"formula": "S", "share_of_atoms": 0.065}, {"formula": "CaCO3", "space_group": "Pnma", "share_of_atoms": 0.027, "formation_energy_eV_per_atom": -2.484, "structure_is_from": "the Materials Project"}], "energy_above_that_mixture_meV_per_atom": 166}, "structure": {"cell": {"a": 7.77, "b": 8.064, "c": 11.219, "alpha": 73.62, "beta": 82.95, "gamma": 84.25}, "sites": [["Ca", "2i", 0.2263, 0.2418, 0.0031], ["H", "2i", 0.0414, 0.9104, 0.1283], ["H", "2i", 0.0499, 0.7803, 0.6905], ["H", "2i", 0.067, 0.9234, 0.8541], ["H", "2i", 0.1438, 0.7676, 0.3099], ["H", "2i", 0.155, 0.9166, 0.4694], ["H", "2i", 0.3379, 0.5974, 0.8707], ["H", "2i", 0.3624, 0.2944, 0.6878], ["H", "2i", 0.3785, 0.4518, 0.4621], ["H", "2i", 0.4629, 0.2984, 0.3042], ["H", "2i", 0.503, 0.4687, 0.8674], ["C", "2i", 0.0204, 0.4476, 0.3467], ["C", "2i", 0.0297, 0.5405, 0.4363], ["C", "2i", 0.0442, 0.7134, 0.6201], ["C", "2i", 0.0959, 0.7063, 0.4052], ["C", "2i", 0.1031, 0.7901, 0.4949], ["C", "2i", 0.4023, 0.225, 0.618], ["C", "2i", 0.412, 0.3136, 0.4904], ["C", "2i", 0.442, 0.0492, 0.654], ["C", "2i", 0.4608, 0.227, 0.4014], ["C", "2i", 0.4953, 0.9535, 0.5649], ["O", "2i", 0.0161, 0.3055, 0.8585], ["O", "2i", 0.0516, 0.03, 0.1279], ["O", "2i", 0.0736, 0.4058, 0.1246], ["O", "2i", 0.2762, 0.5758, 0.1843], ["O", "2i", 0.2738, 0.8241, 0.8308], ["O", "2i", 0.3654, 0.0743, 0.8802], ["O", "2i", 0.377, 0.475, 0.8858], ["O", "2i", 0.4227, 0.1568, 0.1507], ["S", "2i", 0.0971, 0.536, 0.188], ["S", "2i", 0.4135, 0.9407, 0.8154]], "relaxed_in": "r²SCAN+rVV10", "before_relaxation": {"source": "a measured one from the Crystallography Open Database", "space_group": "P-1", "cell": {"a": 7.897, "b": 8.175, "c": 11.236, "alpha": 73.94, "beta": 83.06, "gamma": 83.44}, "sites": [["Ca", "2i", 0.2262, 0.2425, 0.0032], ["H", "2i", 0.0462, 0.9336, 0.1199], ["H", "2i", 0.0493, 0.7599, 0.6856], ["H", "2i", 0.0537, 0.9288, 0.8603], ["H", "2i", 0.1351, 0.7548, 0.3278], ["H", "2i", 0.1456, 0.888, 0.4806], ["H", "2i", 0.3521, 0.5745, 0.8719], ["H", "2i", 0.3689, 0.2823, 0.6783], ["H", "2i", 0.383, 0.4272, 0.4679], ["H", "2i", 0.4633, 0.2849, 0.3189], ["H", "2i", 0.4882, 0.4637, 0.8602], ["C", "2i", 0.0208, 0.4509, 0.3452], ["C", "2i", 0.0301, 0.5403, 0.4373], ["C", "2i", 0.0439, 0.7047, 0.6242], ["C", "2i", 0.0957, 0.7021, 0.4094], ["C", "2i", 0.1021, 0.7817, 0.5006], ["C", "2i", 0.4019, 0.2226, 0.6186], ["C", "2i", 0.4107, 0.3097, 0.4916], ["C", "2i", 0.4421, 0.0493, 0.6542], ["C", "2i", 0.4594, 0.2248, 0.4024], ["C", "2i", 0.4959, 0.954, 0.5645], ["O", "2i", 0.0161, 0.307, 0.8588], ["O", "2i", 0.05, 0.0369, 0.1254], ["O", "2i", 0.0815, 0.4106, 0.1238], ["O", "2i", 0.2711, 0.5786, 0.1862], ["O", "2i", 0.2847, 0.8254, 0.8294], ["O", "2i", 0.3603, 0.0756, 0.8786], ["O", "2i", 0.3809, 0.4669, 0.8864], ["O", "2i", 0.4212, 0.1463, 0.1504], ["S", "2i", 0.0978, 0.5392, 0.1878], ["S", "2i", 0.4148, 0.9435, 0.8152]]}}, "measured": ["Measured at an unlisted temperature: a = 7.897 Å, b = 8.175 Å, c = 11.236 Å, α = 73.94°, β = 83.06° and γ = 83.44° (Cai et al., Acta Crystallographica B, 2001; COD 2103691). The relaxed volume is 3.1% smaller. In the measured cell, the relaxed fractional coordinates put every atom but H within 0.09 Å of its measured place, and every H within 0.25 Å. A measured place of H is often rough, above all where it was found with X-rays, which hardly see H and put it too near the atom that it is bonded to."], "notes_on_the_results": {"notes": ["DFT reaches this structure both by itself and after a learned potential has taken the relaxation's first steps. No distortion of lower symmetry was looked for, except any that an order of spins or orbitals brings, so the crystal may be unstable against one.", "Through its 6 O, Ca shares corners with 4 S. Through its 3 O, each S shares corners with 2 Ca. That count leaves out C.", "The strongest bonds, judged by their lengths, form layers, and the shortest contact between those is H–O at 1.75 Å. Between atoms other than H it is O–O at 2.72 Å.", "No moments survive from a start with parallel spins.", "The band gap is direct, at the zone-boundary point k = (0, 0, 0.5). Here k is in the reciprocal axes of the conventional cell."]}, "run_times": {"relaxation_and_ground_state": ["The learned potential PET-MAD, first guess at the structure, which DFT may not use (62 atoms): 53 s on 4 vCPUs (AMD EPYC).", "r²SCAN+rVV10 single point, 2 runs (62 atoms, 18 k-points, spin-polarised): 17 to 22 s each on 16 vCPUs (AMD EPYC).", "r²SCAN+rVV10 relaxation, 3 runs (62 atoms): from 27 s (12 k-points, 9 steps) to 44 s (18 k-points, 11 steps) on 16 vCPUs (AMD EPYC), summing to 1.8 min.", "r²SCAN+rVV10 single point with band energies, 2 runs (62 atoms, 18 k-points): 20 s (bands at 24 k-points) and 53 s (bands at 95 k-points) on 16 vCPUs (AMD EPYC).", "Together these used 61 vCPU-minutes."]}}